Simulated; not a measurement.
{"material": "amorphous SiO₂/largely crystalline HfO₂ with an oxide layer of 75% Ta and 25% Sc", "family": "dipole layers between amorphous silica and largely crystalline hafnia", "design": {"dopant": "Sc", "codopant": "Ta", "share": 75}, "added_cations_1e14_per_cm2": {"Sc": 1.81, "Ta": 5.44}, "method": "Learned potentials made this structure. NEP89 quenched the two films, and PET-MAD relaxed them, and then, with every mass set to 25 u, melted the middle of the stack at 5000 K, held it at 3200 K for 4.5 ps, cooled it to 1400 K in 9 ps and then to 100 K, and relaxed it. r²SCAN at 500 eV (PAW, Γ point, dipole correction) then relaxed it for up to 12 steps, towards 0.12 eV/Å. Atoms tagged 0 stayed where the potentials put them, and those tagged 2 moved as one body. The undoped stacks' and crystalline oxides' values were calculated beforehand in the DFT code, with the same PAW files. A threshold shift is the vacuum step of a blank, which is the same stack with a layer of HfO₂, less this stack's.", "check_against_measurements": "This method missed its check: for six elements, differences between mean shifts were 0.32 V off, where 0.25 was allowed and predicting no change gives 0.44. That supports a large change's direction, and not its size. The other quantities are unchecked. Measured with Sc alone, in other stacks: −0.05 V for a whole film of its oxide, with fixed charge taken out (Adachi et al., ECS Transactions 11(4), 157, 2007).", "limits": "There is no silicon channel, gate metal or fixed charge, and the layer was put at the interface by hand. The potentials have no explicit long-range electrostatics. PET-MAD's energies favour large dipoles more than r²SCAN's do, so it probably exaggerates differences between layers. The slab's free faces can set its gap. The melt's height is fixed by an assumed volume for each oxide, which the added thickness mostly repeats.", "note": "This is one small glass. Its step scatters from glass to glass by 0.6 to 1.2 V, depending on the layer, so only the mean of many is a prediction. A state's shares are as the DFT code divides it among the atoms, and another division would give other shares.", "zero_of_the_shifts": "The blank only adds HfO₂ to HfO₂, which should shift nothing, yet its vacuum step lies 0.26 ± 0.05 V from that of the stack with no layer, for an unknown cause. So the zero of these shifts is unsure by about that much, and those from the blank were mostly more negative than the measured ones. This layer's mean shift is negative from the blank and positive from the stack with no layer, so the calculation doesn't show which way it moves a threshold.", "threshold_shift_of_all_cells_V": {"mean": -0.075, "standard_error": 0.071, "cells": 124, "mean_from_the_stack_with_no_layer": 0.193}, "r2SCAN": {"vacuum_step_hafnia_less_silica_eV": -1.13, "slab_gap_eV": 3.49, "highest_filled_state_shares": {"Si": 0.0, "O": 0.95, "Hf": 0.04, "Ta": 0.01, "Sc": 0.0}, "lowest_empty_state_shares": {"Si": 0.01, "O": 0.33, "Hf": 0.02, "Ta": 0.63, "Sc": 0.02}, "threshold_shift_V": -0.803, "largest_force_left_eV_per_angstrom": 0.107, "dopants": {"Sc": {"effective_coordination_number": 4.82, "oxygen_bond_angstrom": 2.06, "share_of_its_oxygens_on_Si": 0.22, "share_of_its_oxygens_on_Hf": 0.56}, "Ta": {"effective_coordination_number": 4.74, "oxygen_bond_angstrom": 1.917, "share_of_its_oxygens_on_Si": 0.38, "share_of_its_oxygens_on_Hf": 0.29}}, "Si_O_Si_bridges": 43, "oxygens_on_one_Si": 10, "O_O_bonds": 0}, "structure_from_the_learned_potentials": {"cell_angstrom": [10.5, 10.5, 30.0], "elements": "Si O O O O Si Si O O O Si O Si O O Si Si O Si Si O O O O O O O Si O O Si O O O O O O O Si O Si Si O O Si O Si O O O O Si O O O O Si O O O Si O O Si O O Si O O Si Si Si O Hf Hf O O O O O O O O Hf O Hf O O O O O Hf O Hf O Hf O O O O O Hf Hf O O Hf Hf O O O O O Hf Hf O O O O Hf Hf O O O O Hf Hf O O O O Hf Hf O O Hf Hf O Hf Hf O O O Hf O O Ta O O O O Sc Ta O O Sc Ta O O O Ta Ta O Ta O O O O O O O", "tags": "00000101101101110010101010110010110000110110010101101101111000011010010022122212111111222121212112212111221211122211112212211211122222211221221111111111111111111111111111", "positions_angstrom": [[2.89, 8.423, 5.974], [7.888, 6.806, 6.323], [8.286, 2.009, 7.301], [9.665, 8.575, 5.826], [4.387, 8.602, 5.399], [9.008, 10.234, 11.934], [6.776, 9.222, 8.856], [4.083, 3.313, 10.025], [0.339, 4.878, 12.903], [8.072, 8.752, 7.992], [5.652, 10.259, 15.279], [0.116, 5.864, 10.469], [1.938, 3.24, 7.041], [7.112, 0.066, 9.664], [0.028, 8.053, 14.874], [9.226, 5.186, 10.032], [1.843, 8.073, 8.516], [3.144, 2.26, 6.562], [7.602, 7.594, 11.093], [1.388, 6.0, 6.516], [6.114, 2.103, 10.772], [4.971, 0.527, 5.809], [1.88, 9.564, 12.246], [1.742, 9.541, 5.617], [8.126, 6.048, 10.928], [8.966, 5.626, 8.511], [8.787, 8.753, 11.214], [10.182, 8.217, 16.456], [0.643, 9.047, 7.974], [0.4, 2.81, 6.737], [10.341, 2.099, 10.233], [2.182, 4.626, 6.278], [4.036, 7.961, 12.039], [9.159, 7.135, 17.068], [7.006, 9.18, 5.564], [5.868, 2.868, 6.253], [1.496, 6.551, 8.048], [10.315, 5.756, 6.219], [2.508, 8.209, 11.619], [6.582, 7.977, 9.87], [8.16, 8.385, 6.398], [6.479, 0.574, 11.071], [7.547, 0.381, 12.268], [10.125, 0.452, 6.347], [8.85, 5.644, 6.887], [1.374, 2.408, 10.753], [0.329, 9.528, 6.436], [2.245, 8.22, 10.039], [4.987, 1.571, 8.313], [9.452, 3.533, 10.193], [1.627, 7.008, 12.26], [9.874, 1.693, 7.318], [9.749, 0.937, 11.163], [5.257, 10.097, 11.457], [2.157, 7.042, 5.539], [6.634, 7.816, 12.381], [5.338, 8.804, 12.472], [2.363, 4.77, 11.095], [9.843, 10.008, 13.276], [5.635, 9.435, 7.729], [4.702, 1.822, 6.72], [6.578, 3.609, 8.615], [3.113, 8.473, 7.591], [1.122, 5.608, 11.684], [9.819, 2.482, 14.117], [1.97, 3.516, 8.626], [2.478, 3.469, 10.144], [10.328, 1.296, 8.803], [8.047, 4.34, 6.423], [5.447, 2.693, 9.415], [7.188, 3.207, 7.145], [5.518, 9.542, 6.116], [3.491, 2.142, 22.773], [10.49, 0.671, 24.166], [1.741, 7.534, 19.261], [6.986, 2.141, 22.778], [5.236, 4.629, 24.543], [5.241, 7.07, 24.594], [5.298, 8.761, 20.964], [5.242, 9.878, 24.54], [9.337, 9.627, 16.509], [5.221, 3.55, 20.95], [8.588, 8.712, 20.938], [3.679, 9.918, 20.518], [6.263, 0.557, 18.485], [0.025, 4.917, 20.518], [10.487, 4.669, 22.586], [10.485, 7.392, 22.781], [10.496, 9.92, 22.582], [3.21, 6.137, 18.726], [1.743, 9.875, 24.537], [5.027, 7.228, 18.392], [3.488, 4.67, 22.588], [3.563, 4.965, 20.382], [10.488, 2.144, 22.78], [7.117, 4.746, 20.361], [1.736, 9.054, 20.855], [3.489, 7.39, 22.784], [8.736, 4.629, 24.542], [8.77, 6.081, 20.839], [6.993, 7.388, 22.775], [1.794, 2.442, 19.071], [8.706, 7.341, 19.225], [10.412, 8.565, 19.14], [1.743, 1.817, 24.59], [3.491, 0.671, 24.165], [5.152, 2.128, 19.412], [8.735, 7.073, 24.601], [6.872, 8.193, 18.917], [8.521, 0.877, 20.922], [8.874, 3.516, 20.888], [3.495, 9.915, 22.583], [6.989, 5.922, 24.17], [8.737, 3.259, 23.068], [6.901, 0.865, 15.318], [1.795, 6.148, 20.81], [8.456, 1.828, 17.143], [2.078, 3.006, 14.427], [6.988, 0.673, 24.169], [8.738, 8.509, 23.066], [1.733, 2.074, 17.082], [1.736, 4.625, 24.542], [8.743, 9.882, 24.534], [5.331, 0.775, 20.836], [8.87, 2.1, 19.313], [1.738, 8.506, 23.066], [1.182, 5.374, 15.785], [3.223, 1.017, 19.368], [10.401, 3.575, 18.777], [5.236, 1.822, 24.596], [5.238, 3.261, 23.068], [5.242, 8.507, 23.067], [1.732, 7.067, 24.596], [6.989, 9.918, 22.585], [10.484, 5.921, 24.172], [6.946, 9.974, 20.363], [1.717, 3.543, 20.839], [1.739, 3.259, 23.066], [3.486, 5.92, 24.173], [0.171, 6.137, 18.906], [8.737, 1.822, 24.595], [6.99, 4.666, 22.587], [10.178, 10.013, 20.5], [6.996, 3.037, 19.182], [3.552, 8.615, 19.004], [2.804, 1.772, 15.65], [1.245, 7.901, 17.045], [8.592, 10.348, 18.861], [3.806, 5.61, 14.867], [1.595, 0.35, 14.954], [8.139, 2.626, 15.22], [0.388, 3.964, 14.531], [3.95, 7.567, 16.657], [3.597, 3.493, 18.97], [9.686, 5.16, 17.406], [2.546, 6.918, 15.71], [9.33, 4.263, 15.694], [6.306, 9.32, 16.441], [0.336, 1.162, 19.611], [1.02, 9.439, 13.948], [5.115, 4.59, 15.757], [8.057, 5.409, 18.605], [7.721, 0.014, 17.147], [2.526, 8.225, 14.426], [6.598, 3.92, 14.884], [4.245, 0.493, 15.622], [5.635, 5.619, 17.174], [4.192, 3.043, 16.254], [5.418, 5.928, 20.02], [5.36, 9.409, 13.951]]}, "structure_after_r2SCAN": {"cell_angstrom": [10.5, 10.5, 30.0], "elements": "Si O O O O Si Si O O O Si O Si O O Si Si O Si Si O O O O O O O Si O O Si O O O O O O O Si O Si Si O O Si O Si O O O O Si O O O O Si O O O Si O O Si O O Si O O Si Si Si O Hf Hf O O O O O O O O Hf O Hf O O O O O Hf O Hf O Hf O O O O O Hf Hf O O Hf Hf O O O O O Hf Hf O O O O Hf Hf O O O O Hf Hf O O O O Hf Hf O O Hf Hf O Hf Hf O O O Hf O O Ta O O O O Sc Ta O O Sc Ta O O O Ta Ta O Ta O O O O O O O", "tags": "00000101101101110010101010110010110000110110010101101101111000011010010022122212111111222121212112212111221211122211112212211211122222211221221111111111111111111111111111", "positions_angstrom": [[2.89, 8.423, 5.974], [7.888, 6.806, 6.323], [8.286, 2.009, 7.301], [9.665, 8.575, 5.826], [4.387, 8.602, 5.399], [9.02, 10.169, 11.964], [6.776, 9.222, 8.856], [4.081, 3.3, 10.021], [0.394, 4.753, 13.048], [8.072, 8.752, 7.992], [5.571, 10.064, 15.458], [0.075, 5.747, 10.576], [1.938, 3.24, 7.041], [7.08, 0.049, 9.695], [-0.155, 7.921, 15.122], [9.192, 5.136, 10.037], [1.843, 8.073, 8.516], [3.144, 2.26, 6.562], [7.56, 7.562, 11.08], [1.388, 6.0, 6.516], [6.099, 2.077, 10.788], [4.971, 0.527, 5.809], [1.833, 9.437, 12.442], [1.742, 9.541, 5.617], [8.074, 6.013, 10.902], [8.966, 5.626, 8.511], [8.749, 8.715, 11.198], [10.022, 7.98, 16.728], [0.643, 9.047, 7.974], [0.4, 2.81, 6.737], [10.328, 2.052, 10.252], [2.182, 4.626, 6.278], [4.0, 7.949, 12.074], [9.035, 6.862, 17.359], [7.006, 9.18, 5.564], [5.868, 2.868, 6.253], [1.496, 6.551, 8.048], [10.315, 5.756, 6.219], [2.456, 8.161, 11.669], [6.553, 7.967, 9.853], [8.16, 8.385, 6.398], [6.481, 0.553, 11.119], [7.582, 0.373, 12.284], [10.125, 0.452, 6.347], [8.85, 5.644, 6.887], [1.37, 2.368, 10.738], [0.329, 9.528, 6.436], [2.195, 8.228, 10.07], [4.987, 1.571, 8.313], [9.408, 3.472, 10.193], [1.6, 6.928, 12.286], [9.874, 1.693, 7.318], [9.8, 0.856, 11.191], [5.266, 10.094, 11.574], [2.157, 7.042, 5.539], [6.601, 7.775, 12.376], [5.313, 8.763, 12.544], [2.347, 4.704, 11.146], [9.795, 9.834, 13.322], [5.635, 9.435, 7.729], [4.702, 1.822, 6.72], [6.578, 3.609, 8.615], [3.113, 8.473, 7.591], [1.095, 5.495, 11.787], [9.59, 2.431, 14.174], [1.97, 3.516, 8.626], [2.472, 3.44, 10.148], [10.328, 1.296, 8.803], [8.047, 4.34, 6.423], [5.452, 2.681, 9.425], [7.188, 3.207, 7.145], [5.518, 9.542, 6.116], [3.312, 1.87, 23.137], [10.311, 0.399, 24.53], [1.552, 7.253, 19.616], [6.807, 1.869, 23.141], [5.056, 4.357, 24.906], [5.062, 6.798, 24.957], [5.127, 8.476, 21.316], [5.063, 9.606, 24.903], [9.156, 9.371, 16.857], [5.029, 3.274, 21.312], [8.411, 8.436, 21.276], [3.501, 9.629, 20.89], [6.071, 0.299, 18.804], [-0.158, 4.645, 20.878], [10.308, 4.397, 22.95], [10.306, 7.12, 23.144], [10.317, 9.648, 22.945], [3.024, 5.856, 19.106], [1.564, 9.603, 24.901], [4.826, 6.94, 18.776], [3.309, 4.398, 22.951], [3.372, 4.674, 20.748], [10.309, 1.872, 23.143], [6.937, 4.476, 20.724], [1.553, 8.771, 21.214], [3.31, 7.118, 23.147], [8.557, 4.357, 24.905], [8.59, 5.816, 21.167], [6.814, 7.116, 23.138], [1.619, 2.151, 19.42], [8.53, 7.088, 19.542], [10.239, 8.296, 19.478], [1.564, 1.545, 24.953], [3.312, 0.399, 24.528], [4.971, 1.849, 19.785], [8.556, 6.801, 24.964], [6.684, 7.92, 19.235], [8.346, 0.595, 21.267], [8.705, 3.242, 21.24], [3.316, 9.643, 22.946], [6.81, 5.65, 24.534], [8.558, 2.987, 23.432], [6.798, 0.675, 15.56], [1.594, 5.885, 21.173], [8.284, 1.587, 17.472], [1.86, 2.745, 14.768], [6.809, 0.401, 24.532], [8.559, 8.237, 23.429], [1.687, 1.629, 17.456], [1.557, 4.353, 24.905], [8.564, 9.61, 24.897], [5.169, 0.49, 21.19], [8.697, 1.822, 19.666], [1.559, 8.234, 23.429], [1.106, 5.211, 15.905], [3.03, 0.758, 19.816], [10.23, 3.292, 19.114], [5.057, 1.55, 24.96], [5.059, 2.989, 23.432], [5.063, 8.235, 23.43], [1.553, 6.795, 24.959], [6.81, 9.646, 22.948], [10.305, 5.649, 24.535], [6.77, 9.7, 20.716], [1.54, 3.27, 21.189], [1.56, 2.987, 23.43], [3.307, 5.648, 24.537], [-0.011, 5.85, 19.241], [8.558, 1.55, 24.959], [6.811, 4.394, 22.95], [10.006, 9.733, 20.856], [6.819, 2.76, 19.563], [3.361, 8.34, 19.365], [2.669, 1.488, 15.944], [1.082, 7.658, 17.312], [8.39, 10.079, 19.195], [3.756, 5.415, 15.175], [1.437, 0.104, 15.174], [8.042, 2.416, 15.494], [0.272, 3.797, 14.688], [3.784, 7.312, 17.016], [3.414, 3.217, 19.312], [9.466, 4.87, 17.775], [2.416, 6.714, 15.974], [9.345, 3.941, 16.042], [6.168, 9.121, 16.645], [0.153, 0.886, 19.974], [0.91, 9.21, 14.129], [4.982, 4.351, 16.099], [7.86, 5.146, 18.944], [7.541, -0.216, 17.467], [2.396, 7.982, 14.643], [6.516, 3.724, 15.272], [4.128, 0.247, 15.785], [5.427, 5.325, 17.569], [4.014, 2.798, 16.526], [5.236, 5.648, 20.396], [5.359, 9.277, 14.066]]}, "run_times": ["melt and quench of 2 cells with the learned potential PET-MAD, 64 runs (170 atoms): 2,195 to 5,505 s each on 4 vCPUs (AMD EPYC, Intel Xeon).", "r²SCAN relaxation, 126 runs (170 atoms): 146 to 971 s each on 16 vCPUs (AMD EPYC, Intel Xeon).", "HSE06 single point, 4 runs (170 atoms): 446 to 531 s each on 16 vCPUs (AMD EPYC)."]}